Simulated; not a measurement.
{"formula": "Mg2Pd2Al3", "space_group": "C2/m", "property": "optical response and colour of a metal", "method": {"name": "r²SCAN", "program": "dft", "known_error": "In our tests on 21 metals, its reflectance near 633 nm missed the measured one by 4 percentage points in the median, but by 19 to 28 in copper, TiN and AuAl₂, and in an earlier test by 38 in VN."}, "notes": ["The spectrum is that of independent particles, without local fields or spin–orbit coupling. The free electrons' damping isn't calculated, but taken as 0.1 eV. The transitions between bands are smeared by 0.1 eV, and their lifetimes, which would smooth peaks and dips, are left out.", "A reflectance is a flat surface's at normal incidence, and the colour is that of its mirror reflection in daylight. They and ε are means over polarisations. The film is free-standing and has that mean ε, and the sunlight is AM1.5G. The sphere is far smaller than the wavelength, and a value for a range is a mean over photon energy. The dip is the lowest clear local minimum from 390 to 750 nm, and its place is only rough.", "The lowest plasmon is taken as the first energy at which ε₁ rises through zero with an ε₂ under 2, or under 5 if that zero is sharp. The strongest peak of energy loss can lie far higher. Over 8 eV ε₁ often grazes zero, so the plasmon can be many eV wide, and another zero could have counted. Its energy hasn't been tested against measurement."], "structure": {"cell": {"a": 9.347, "b": 4.095, "c": 6.738, "beta": 111.89}, "sites": [["Mg", "4i", 0.3487, 0, 0.2105], ["Pd", "4i", 0.3673, 0, 0.7965], ["Al", "2a", 0, 0, 0], ["Al", "4i", 0.1353, 0, 0.4482]], "relaxed_in": "r²SCAN", "starting_structure": "a calculated one from the Open Quantum Materials Database"}, "values": {"unscreened_plasma_energy_of_free_electrons_eV": 5.59, "least_unscreened_plasma_energy_over_polarisations_eV": 4.14, "polarisation_of_plasmon_and_onset": "in the direction in which the crystal conducts best", "lowest_plasmon_eV": 15.62, "interband_onset_eV": null, "reflectance_percent": {"450 nm": 59, "550 nm": 61, "633 nm": 61, "650 nm": 60}, "permittivity_at_633_nm": {"ε1": -3.8, "ε2": 20}, "dip_in_reflectance": {"wavelength_nm": 390, "reflectance_percent": 54}, "interband_ε2": {"0.5 eV": 57, "0.75 eV": 38, "1 eV": 28, "1.25 eV": 26, "1.5 eV": 21, "2 eV": 20, "3 eV": 11, "5 eV": 4.9}, "plasmonic_quality_−ε1/ε2_at_633_nm": 0.19, "colour_CIELAB": {"L*": 82, "a*": 0, "b*": 2, "C*": 2}, "sunlight_absorbed_by_an_opaque_piece_percent": 34, "daylight_through_a_10_nm_film_percent": 22, "width_of_hyperbolic_range_eV": 0.0, "absorption_of_a_small_sphere_in_water_um2_per_um3": {"400 to 700 nm": 17, "700 to 1350 nm": 5.0}, "mean_interband_ε2_from_800_to_2500_nm": 32}, "ground_state": {"method": "r²SCAN", "program": "dft", "energy_above_hull_meV_per_atom": 0, "magnetic_order": "none"}, "notes_on_the_results": {"notes": ["The free electrons' plasma energy is 5.59 eV (6.8 along b, 5.5 nearly perpendicular to the ab plane and 4.1 at 8° from a). The plasmon is given for light polarised in the direction in which the crystal conducts best. With the transitions between bands, the lowest plasmon lies at 15.62 eV, where that polarisation's ε₁ rises through zero and ε₂, with the free electrons' part, is 0.67.", "For light polarised in the direction in which the crystal conducts best, the ε₂ of the transitions between bands is already over 1 at 0.3 eV, the lowest energy that is looked at, so no onset is given. A clear window, in which it stays under 1 just above the plasmon, is looked for only where the plasmon lies under 5 eV.", "At 633 nm, by axis, ε is −9.8 + 14i along b, −7.1 + 19i at 14° from a and 5.7 + 27i at 36° from c. Depending on the polarisation, the reflectance runs from 55 to 65%, a contrast of 10 points.", "The absorption of a small sphere of it in water has no strong, clear peak between 0.5 and 5 eV, but rises to 108 μm² per μm³ by 5 eV. The sphere's plasmon needs ε₁ near −3.5 and a small ε₂.", "From 1.67 eV to 2.07 eV, ε₁ is negative for one polarisation and positive for another. But to count as hyperbolic it has to be larger in size than ε₂ in both, and no such range is 0.05 eV wide. Within that stretch it comes nearest at 1.84 eV, where ε is −11 + 15i along b and 6.4 + 20i at 37° from c."]}, "run_times": {"this_property": ["r²SCAN single point with independent-particle optics (7 atoms, 525 k-points, 46 empty bands): 25 min on 4 vCPUs (AMD EPYC)."]}}